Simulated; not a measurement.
{"formula": "VCoNi6", "space_group": "Amm2", "property": "orbital make-up of the electronic states", "method": {"name": "r²SCAN, with Löwdin's projections of the states", "program": "our DFT code", "known_error": "In our tests on 61 crystals, our DFT code and VASP agreed within 0.05 eV on a centre and 1 point on a share nine times in ten, but another choice of orbitals often changes a share by 10 to 60% of itself, and typically moves a centre by 0.1 eV, or by 0.3 for an early metal's d and 0.7 for a metal's p."}, "notes": ["Our DFT code projects the states on free atoms' orbitals, made orthogonal by Löwdin's method, and our own script averages over energy, so counts and shares are approximate.", "A shell's centre is the mean energy of the middle 80% of its filled states, over all its element's atoms, and its marks are the means around their 10% and 90% points. Its count includes its share of the bonds, so a formally empty shell has one too.", "Energies are from the Fermi level, and states are counted down to −12 eV, or −17 for V 3d. A shell may have gaps between its marks, so its centre is a mean and needn't be a level. Weight in a distant band can pull a mark far out, and the centre too.", "Densities of states are of both spins, and are converged to about 5%, except beside narrow peaks and in dips. Those at the Fermi level are averaged over about 0.1 eV, so beside a steep edge they take in its tail.", "The rest of the states lies in shells that aren't named, such as most elements' outer s, or in no orbital, as between the atoms. Most metals' empty p shells aren't projected on, so their neighbours' counts and shares take in part of that weight.", "The remaining notes are on the crystal's structure and ground state.", "r²SCAN puts the magnetic metals Cr, Fe and Co too low in energy beside many of their compounds, so one that has been made can seem unstable, most of all where that element is among its competing phases.", "r²SCAN can give a metal moments that are too large, or that the real one lacks, and can choose the wrong order."], "values": {"filled_shells": {"V 3d": {"electrons_per_atom": 3.9, "centre_eV": -2.75, "lower_mark_eV": -4.8, "upper_mark_eV": -0.5}, "Co 3d": {"electrons_per_atom": 7.8, "centre_eV": -2.74, "lower_mark_eV": -4.7, "upper_mark_eV": -0.8}, "Ni 3d": {"electrons_per_atom": 8.8, "centre_eV": -2.3, "lower_mark_eV": -4.2, "upper_mark_eV": -0.7}}, "states_at_the_fermi_level_per_eV_per_atom": 0.88, "mean_states_per_eV_per_atom_in_ranges_from_the_fermi_level": {"−1.5 to 0 eV": 1.6, "−0.3 to 0 eV": 1.06, "0 to 0.3 eV": 0.81, "0 to 1.5 eV": 0.99}, "shares_at_the_fermi_level_percent": {"Ni 3d": 72, "Co 3d": 11, "V 3d": 10, "the rest": 7}, "states_at_the_fermi_level_per_eV_per_atom_of_its_element": {"V 3d": 0.71, "Co 3d": 0.76, "Ni 3d": 0.85}}, "structure": {"cell": {"a": 3.461, "b": 7.111, "c": 6.987}, "sites": [["V", "2a", 0, 0, 0], ["Co", "2b", 0.5, 0, 0.2504], ["Ni", "2a", 0, 0, 0.4982], ["Ni", "2b", 0.5, 0, 0.75], ["Ni", "4d", 0, 0.25, 0.2492], ["Ni", "4e", 0.5, 0.2497, 0.4994]], "relaxed_in": "r²SCAN", "starting_structure": "a calculated one from the Alexandria database"}, "ground_state": {"method": "r²SCAN", "program": "our DFT code", "energy_above_hull_meV_per_atom": 52, "magnetic_order": "ferrimagnetic"}, "notes_on_the_results": {"notes": ["Within 1.5 eV of the Fermi level the density of states, per eV and atom and averaged over about 0.1 eV, is highest (2.30) at −1.20 eV. Within 1.5 eV of the Fermi level it is lowest (0.58) at the upper end of that range."]}, "run_times": {"this_property": ["Our DFT code, r²SCAN single point with density of states (8 atoms, 490 k-points, 3,211-point k-mesh for the density of states, spin-polarised): 1.8 min on 16 vCPUs (AMD EPYC)."]}}